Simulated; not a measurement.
{"formula": "Bi2CoMnO6", "space_group": "C2/c", "property": "magnetic ground state among collinear orders", "method": {"name": "r²SCAN+U (U = 2.3 eV on Co and 1.7 eV on Mn)", "program": "dft", "known_error": "On oxides and halides with a U in our tests, it told rightly whether a magnet has a net moment or is an antiferromagnet in 158 of 184, missed measured ordered moments by 0.3 μB on average, and gave an order to 10 of 11 that really have none."}, "notes": ["The moments are spins alone, and a site's is that within a sphere whose radius is about 0.4 of its atom's shortest bond.", "The values with spin–orbit coupling rest on a further run, with no atom moved and the spins started along c. All the others leave it out.", "In our tests on oxides, the gap in r²SCAN with a U missed measured ones by 0.5 eV on average, and was about as often too wide as too narrow."], "caution": "Some of these results are doubtful; see the notes after them.", "values": {"magnetic_order": "ferromagnetic", "kind_of_order_is_decided_in_this_method": true, "net_moment_μB_per_formula_unit": 6.0, "magnetisation_T": 0.59, "site_moments_μB": {"Co": 2.56, "Mn": 2.75}, "with_spin_orbit": {"sizes_of_spin_moments_μB": {"Co": 2.56, "Mn": 2.75}, "net_spin_moment_μB_per_formula_unit": 5.99}, "without_it_on_the_same_k_points": {"sizes_of_spin_moments_μB": {"Co": 2.56, "Mn": 2.75}, "net_spin_moment_μB_per_formula_unit": 6.0}, "list_of_orders": [{"order": "parallel spins", "energy_meV_per_magnetic_atom": 0}, {"order": "spins opposed in 1/4 of the Co–Mn pairs at 3.89 Å, none at 3.95 Å and half of the Mn–Mn pairs at 5.50 Å", "energy_meV_per_magnetic_atom": 3.2}, {"order": "spins opposed in half of the Co–Mn pairs at 3.89 Å, none at 3.95 Å and all of the Mn–Mn pairs at 5.50 Å", "energy_meV_per_magnetic_atom": 8.5}, {"order": "Co opposed to Mn (spins opposed in all of the Co–Mn pairs at 3.89 Å, all at 3.95 Å and none of the Mn–Mn pairs at 5.50 Å)", "energy_meV_per_magnetic_atom": 53}]}, "structure": {"cell": {"a": 9.548, "b": 5.445, "c": 9.645, "beta": 107.97}, "sites": [["Bi", "8f", 0.1328, 0.2183, 0.6251], ["Co", "4e", 0, 0.2428, 0.25], ["Mn", "4c", 0.25, 0.25, 0], ["O", "8f", 0.0921, 0.1922, 0.0808], ["O", "8f", 0.1522, 0.0412, 0.8413], ["O", "8f", 0.1617, 0.4628, 0.3879]], "relaxed_in": "r²SCAN+U (U = 2.3 eV on Co and 1.7 eV on Mn)", "starting_structure": "a calculated one from the Materials Project"}, "ground_state": {"method": "r²SCAN+U", "program": "dft", "energy_above_hull_meV_per_atom": 22}, "notes_on_the_results": {"notes": ["By their coarse meshes of k-points, the list's energies can be several meV off.", "The crystal's relaxation began in space group C2 with 20 atoms in the primitive cell, and ended within 0.03 Å of the higher symmetry of space group C2/c.", "The pairs that O bridges at over 140° are Co–O–Mn at 3.89 Å (150 to 151°) and 3.95 Å (159°).", "This is the lowest state found from 11 collinear starts. The list's distances and energies, per Co or Mn atom, are from rougher runs with fewer k-points, on the structure relaxed from parallel spins. With the two compared states relaxed and with the full k-points, the best other state of short period lies 7.1 meV per Co or Mn atom higher. An order that turns over less often, as with two layers up and two down, lies closer to parallel spins, at +2.6 meV per Co or Mn atom with the full k-points, but isn't counted as the best other state. The list leaves out further states, from +22 up.", "The electrons with a U may settle in several states, and this is the lowest that a search found in this cell."]}}